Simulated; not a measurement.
{"formula": "Tl2LaP2S7", "space_group": "C2/m", "property": "effective masses", "method": {"name": "r²SCAN+rVV10 without spin–orbit coupling or phonons, as the bare bands' conductivity masses, averaged over each edge's carriers at 300 K", "program": "The DFT code and BoltzTraP2 26.3.1", "known_error": "In our tests against HSE06 with spin–orbit coupling, r²SCAN's mean masses were 8% off for the electrons of 12 semiconductors and 13% off for the holes of nine, which were mostly too light."}, "notes": ["A carrier's mass is the harmonic mean over directions.", "The distance to the next band is the least at one k-point, among the states within 0.1 eV of the edge.", "Spin–orbit coupling on its heavy atoms can change the masses markedly.", "Coordinates of k are in the reciprocal axes of the conventional cell.", "The remaining notes are on the crystal's structure and ground state.", "The gap in r²SCAN+rVV10 is typically 20 to 30% too narrow, by our tests."], "structure": {"cell": {"a": 20.618, "b": 6.639, "c": 9.272, "beta": 108.07}, "sites": [["Tl", "4i", 0.0096, 0, 0.252], ["Tl", "4i", 0.3154, 0, 0.6761], ["La", "4i", 0.3466, 0, 0.1628], ["P", "4i", 0.1645, 0, 0.0698], ["P", "4i", 0.4536, 0, 0.5349], ["S", "4i", 0.2133, 0, 0.906], ["S", "4i", 0.2324, 0, 0.2825], ["S", "4i", 0.4897, 0, 0.7618], ["S", "8j", 0.0994, 0.2504, 0.5592], ["S", "8j", 0.1028, 0.2451, 0.0417]], "relaxed_in": "r²SCAN+rVV10", "starting_structure": "a calculated one from the Materials Project"}, "values": {"electron_mass_mₑ": 1.2, "electron_masses_by_direction_mₑ": {"along b": 0.71, "at 5° from the normal to the ab plane": 1.4, "at 5° from a": 3.4}, "electron_density_of_states_mass_mₑ": 2.0, "effective_density_of_conduction_states_at_300_K_per_cm3": 6.9e+19, "conduction_bottom_at": "near k = (0.53, 0, −0.38)", "distance_to_the_next_conduction_band_eV": 0.11, "hole_mass_mₑ": 1.2, "hole_masses_by_direction_mₑ": {"along b": 0.52, "at 9° from the normal to the bc plane": 1.8, "at 9° from c": 20}, "hole_density_of_states_mass_mₑ": 2.8, "effective_density_of_valence_states_at_300_K_per_cm3": 1.2e+20, "valence_top_at": "near k = (0.37, 0, −0.43)", "distance_to_the_next_valence_band_eV": 0.02}, "ground_state": {"method": "r²SCAN+rVV10", "program": "dft", "energy_above_hull_meV_per_atom": 0, "magnetic_order": "none"}, "run_times": {"this_property": ["r²SCAN+rVV10 single point with band energies, 5 runs (24 atoms, 16 k-points): from 14 s (bands at 31 k-points) to 48 s (bands at 320 k-points) on 16 vCPUs (AMD EPYC), summing to 3.1 min.", "r²SCAN+rVV10 single point with band energies (24 atoms, 16 k-points, bands at 2 k-points): 16 s on 4 vCPUs (AMD EPYC).", "BoltzTraP2, band interpolation and Boltzmann transport (24 atoms, 8 bands, 438 irreducible k-points): 7 s on 4 vCPUs (AMD EPYC).", "Together these used 51 vCPU-minutes."]}}